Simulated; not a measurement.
{"formula": "RbKCd2Cl6", "space_group": "Cmcm", "property": "Bader charges", "method": {"name": "r²SCAN+rVV10, with Bader's analysis of the density", "program": "our DFT code", "known_error": "In our tests on over 100 crystals, our DFT code's and VASP's mean charges of an element differed by 0.01 e in the median, and by about 0.3 e at most, in perchlorates, where our DFT code's match a calculation with all the electrons."}, "notes": ["A Bader charge is not an oxidation state: in a salt it's usually smaller, and in an alloy it also counts how the atoms share the space.", "Our own script averages the atoms' charges, and gives any maximum of the density on a bond between two like atoms of a non-metal or metalloid to those atoms.", "The remaining notes are on the crystal's structure and ground state.", "The gap of a halide in r²SCAN+rVV10 is typically 25 to 35% too narrow, by our tests."], "caution": "The crystal's structure or ground state is in some doubt; see the notes after the results.", "values": {"mean_charges_e": {"Rb": 0.86, "K": 0.88, "Cd": 1.19, "Cl": -0.69}, "mean_basin_volumes_Å3": {"Rb": 25.9, "K": 22.0, "Cd": 18.6, "Cl": 33.5}}, "structure": {"cell": {"a": 14.556, "b": 15.144, "c": 5.475}, "sites": [["Rb", "4c", 0, 0.0932, 0.25], ["K", "4c", 0, 0.7078, 0.25], ["Cd", "8g", 0.2161, 0.4065, 0.25], ["Cl", "8g", 0.1164, 0.9005, 0.25], ["Cl", "8g", 0.1207, 0.276, 0.25], ["Cl", "8g", 0.181, 0.5718, 0.25]], "relaxed_in": "r²SCAN+rVV10", "starting_structure": "a calculated one from the Alexandria database"}, "ground_state": {"method": "r²SCAN+rVV10", "program": "our DFT code", "energy_above_hull_meV_per_atom": 92, "magnetic_order": "none"}, "notes_on_the_results": {"notes": ["The basins leave out 5% of the cell, where the density is under 0.001 electrons per bohr³.", "The remaining notes are on the crystal's structure and ground state.", "The crystal's relaxation moved far from the starting structure.", "The crystal's relaxation began in space group C2/c with 20 atoms in the primitive cell, and ended within 0.03 Å of the higher symmetry of space group Cmcm."]}, "run_times": {"this_property": ["Our DFT code, r²SCAN+rVV10 single point with Bader charges (20 atoms, 64 k-points): 20 s on 16 vCPUs (Intel Xeon)."]}}